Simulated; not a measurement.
{"formula": "Mg6MnSe8", "space_group": "Fm-3m", "property": "electronic permittivity and Born charges", "method": {"name": "HSE06 perturbation theory, with the ions held, on the structure from r²SCAN, in its magnetic order and averaged over that order's domains", "program": "dft", "known_error": "In our tests of HSE06 on 15 magnetic insulators, beside four in which it gave no value or didn't finish, the electronic permittivity was typically 6% from the measured one, and no crystal's mean error was much over 10%, except in two compounds of Eu, whose values were 20 and 51% too high."}, "notes": ["The indices and the reflectance, at normal incidence, hold well below the gap and above the vibrations, and the polarisability is by Clausius and Mossotti's relation.", "Tensors have x along a and y in the plane of a and b, and a Born tensor is that of the atom at its site's listed position, with a row for each direction of the field. An element's sites are numbered in the structure's order.", "The structure's stability wasn't tested in HSE06.", "The remaining notes are on the crystal's structure and ground state.", "r²SCAN can choose the wrong magnetic order, or give one to a crystal that really has none."], "caution": "Some of these results are doubtful; see the notes after them.", "structure": {"cell": {"a": 10.858}, "sites": [["Mg", "24d", 0, 0.25, 0.25], ["Mn", "4a", 0, 0, 0], ["Se", "8c", 0.25, 0.25, 0.25], ["Se", "24e", 0.2344, 0, 0]], "relaxed_in": "r²SCAN", "starting_structure": "a calculated one from the Alexandria database"}, "values": {"electronic_permittivity": 7.23, "refractive_index": 2.69, "principal_refractive_indices": [2.688, 2.688, 2.688], "birefringence": 0.0, "reflectance_below_the_gap": 0.209, "electronic_polarisability_Å3_per_formula_unit": 51.6, "electronic_permittivity_tensor": [[7.23, 0, 0], [0, 7.23, 0], [0, 0, 7.23]], "born_charges_e": [{"site": "Mg", "mean": 2.34, "tensor": [[2.49, 0, 0], [0, 2.26, 1.55], [0, 1.55, 2.26]]}, {"site": "Mn", "mean": 0.95}, {"site": "Se1", "mean": -2.37}, {"site": "Se2", "mean": -1.7, "tensor": [[-1.91, 0, 0], [0, -1.6, 0], [0, 0, -1.6]]}]}, "ground_state": {"method": "r²SCAN", "program": "dft", "energy_above_hull_meV_per_atom": 29, "magnetic_order": "antiferromagnetic"}, "notes_on_the_results": {"notes": ["Where the gap without exact exchange is narrow or closed, as it is here, HSE06's electronic permittivity can be far off.", "The remaining notes are on the crystal's structure and ground state.", "Without a U, the gap in r²SCAN of a compound with moments on an open d shell can be several times too narrow."]}, "run_times": {"this_property": ["HSE06 single point (30 atoms, 18 k-points, spin-polarised): 1.7 min on 16 vCPUs (Intel Xeon).", "HSE06 DFPT permittivity and Born charges with their ground state (30 atoms, 18 k-points, further k-points of its own for the field's response, spin-polarised): 37 min on 32 vCPUs (AMD EPYC).", "Together these used 20 vCPU-hours."]}}